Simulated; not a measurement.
{"formula": "SrV13O18", "space_group": "P1", "property": "band gap", "method": {"name": "HSE06, without phonons or spin–orbit coupling", "program": "dft", "known_error": "In our tests on seven magnetic oxides of Ti or V, HSE06's gap was 0.9 to 2.2 eV wider than the measured one."}, "notes": ["Whether the gap is direct is judged in the zone of the magnetic cell, which is twice as large as the crystal's primitive cell and folds its bands.", "HSE06 can hold up moments and open a false gap in a compound that is really a metal, as many with one d electron or a mixed valence are.", "The remaining notes are on the crystal's structure and ground state.", "r²SCAN+U can choose the wrong magnetic order, or give one to a crystal that really has none.", "With a U, an order of the d orbitals can distort a crystal far more than it really does."], "structure": {"cell": {"a": 7.179, "b": 7.767, "c": 7.77, "alpha": 111.02, "beta": 107.81, "gamma": 107.75}, "sites": [["Sr", "1a", 0, 0, 0], ["V", "1a", 0.0894, 0.51, 0.2054], ["V", "1a", 0.1361, 0.1824, 0.6928], ["V", "1a", 0.2543, 0.5763, 0.6575], ["V", "1a", 0.3608, 0.9481, 0.5971], ["V", "1a", 0.4103, 0.6282, 0.063], ["V", "1a", 0.45, 0.3122, 0.5231], ["V", "1a", 0.516, 0.0026, 0.0129], ["V", "1a", 0.5785, 0.6717, 0.5002], ["V", "1a", 0.6165, 0.3571, 0.9593], ["V", "1a", 0.6727, 0.0463, 0.4326], ["V", "1a", 0.7902, 0.4242, 0.3832], ["V", "1a", 0.8927, 0.7987, 0.3231], ["V", "1a", 0.9397, 0.4815, 0.8231], ["O", "1a", 0.0736, 0.6715, 0.4744], ["O", "1a", 0.1192, 0.3592, 0.9521], ["O", "1a", 0.1769, 0.0427, 0.4338], ["O", "1a", 0.2338, 0.7396, 0.9133], ["O", "1a", 0.2777, 0.433, 0.3894], ["O", "1a", 0.3294, 0.0912, 0.8521], ["O", "1a", 0.4023, 0.7843, 0.344], ["O", "1a", 0.4137, 0.4508, 0.7929], ["O", "1a", 0.5191, 0.1736, 0.2869], ["O", "1a", 0.5295, 0.8353, 0.7448], ["O", "1a", 0.6177, 0.5426, 0.2331], ["O", "1a", 0.6348, 0.2094, 0.6827], ["O", "1a", 0.6959, 0.902, 0.1775], ["O", "1a", 0.7566, 0.5627, 0.638], ["O", "1a", 0.8025, 0.2572, 0.1209], ["O", "1a", 0.8467, 0.925, 0.5754], ["O", "1a", 0.9043, 0.6285, 0.0694], ["O", "1a", 0.9547, 0.3127, 0.5569]], "relaxed_in": "r²SCAN+U (U = 1 eV on V)", "starting_structure": "a calculated one from the Materials Project"}, "values": {"band_gap_eV": 1.52, "gap_type": "indirect", "least_direct_gap_eV": 1.57, "sizes_of_the_largest_moments_within_atomic_spheres_μB": {"V": 1.96}}, "ground_state": {"method": "r²SCAN+U", "program": "dft", "energy_above_hull_meV_per_atom": 3, "band_gap_eV": 0.61, "magnetic_order": "antiferromagnetic"}, "notes_on_the_results": {"notes": ["The remaining notes are on the crystal's structure and ground state.", "The crystal's relaxation began in space group R-3 with 32 atoms in the primitive cell, and didn't keep that symmetry."]}, "run_times": {"this_property": ["HSE06 single point with band energies (64 atoms, 8 k-points, bands at 2 k-points, spin-polarised): 29 min on 32 vCPUs (AMD EPYC)."]}}